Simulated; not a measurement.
{"formula": "Nb3Sn", "space_group": "Pm-3n", "property": "relaxed structure and ground state", "method": {"name": "rev-vdW-DF2", "program": "VASP 6.6.1", "in_general": "The crystal is relaxed with density functional theory in VASP, a plane-wave PAW code, using rev-vdW-DF2, a nonlocal van der Waals functional, with spin. DFT starts from a learned potential's guess (PET-MAD or PET-OMat) where that lies near the starting structure, and from the starting structure too where the guess goes far. A few collinear magnetic orders are tried wherever a moment survives, and the relaxation keeps the starting symmetry unless such an order lowers it. All this is at 0 K, for perfectly ordered crystals, without zero-point energy, spin–orbit coupling or a Hubbard U. VASP gives the energies, forces and stresses, and our own optimiser moves the atoms and the cell, with the stress corrected for the finite cutoff."}, "structure": {"cell": {"a": 5.288}, "sites": [["Nb", "6c", 0.25, 0, 0.5], ["Sn", "2a", 0, 0, 0]], "relaxed_in": "rev-vdW-DF2", "starting_structure": "a measured one from the Crystallography Open Database", "before_relaxation": {"space_group": "Pm-3n", "cell": {"a": 5.289}, "sites": [["Nb", "6c", 0.25, 0, 0.5], ["Sn", "2a", 0, 0, 0]]}}, "values": {"volume_Å3_per_atom": 18.49, "density_g_per_cm3": 8.93, "formation_energy_eV_per_atom": -0.176, "band_gap_eV": 0.0, "magnetic_order": "none"}, "measured": ["Measured at an unlisted temperature: a = 5.289 Å (Transactions of the Metallurgical Society of AIME 230, 1494, 1964; COD 1523423). The relaxed volume is 0.1% smaller."], "notes_on_the_results": {"notes": ["Relaxed Nb₃Sn: space group Pm-3n, 8 atoms in the primitive cell, 18.49 Å³ per atom, 8.93 g/cm³", "Neighbours: Nb has 10 Nb (2 at 2.64 and 8 at 3.24 Å) and 4 Sn at 2.96 Å. Sn has 12 Nb at 2.96 Å [icosahedron].", "Formation energy: −0.176 eV per atom, from bcc Nb (space group Im-3m) and grey Sn (space group Fd-3m).", "Magnetism: no moments. No lower state came from starting with parallel or opposed spins.", "Band gap (rev-vdW-DF2): none, so it is a metal. The density of states at the Fermi level, averaged over about 0.1 eV, is 1.91 per eV per atom."]}, "run_times": {"this_calculation": ["The learned potential PET-MAD, first guess at the structure, which DFT may not use (8 atoms): 15 s on 4 vCPUs (AMD EPYC).", "VASP, rev-vdW-DF2 single point, 6 runs (8 atoms): from 40 s (256 k-points, light settings) to 2.5 min (256 k-points, spin-polarised, light settings) on 16 vCPUs, summing to 8.6 min.", "VASP, rev-vdW-DF2 single point, 3 runs (16 atoms, 128 k-points, spin-polarised, light settings): 4.2 to 4.6 min each on 32 vCPUs (AMD EPYC), summing to 13 min.", "The learned potential PET-OMat, finite-difference Hessian to precondition DFT's relaxation (8 atoms): 10 s on 4 vCPUs (Intel Xeon).", "VASP, rev-vdW-DF2 relaxation (8 atoms, 128 k-points, 3 steps): 2.0 min on 16 vCPUs (AMD EPYC).", "VASP, rev-vdW-DF2 single point with band energies (8 atoms, 500 k-points, bands at 48 k-points): 2.3 min on 16 vCPUs (AMD EPYC).", "Together these used 11 vCPU-hours."]}}